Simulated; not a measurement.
{"series": "Ions by the loss of NMe2 from BMe₃₋ₙ(NMe2)ₙ, in the gas", "what_changes": "the number of Me ligands that NMe2 replaces, n", "about": "These values are gathered from the members' own records, and the series may have further members that aren't given here. A pair of members is compared in the methods that have both. The methods disagree on it if two put it in opposite orders, each by more than any stated margin, and it's otherwise too close to tell if one is within that margin. Signs are counted likewise. A percentage is null where the mean size is within the margin. Agreement between methods doesn't show that they're right.", "quantities": [{"quantity": "the threshold at 0 K of dissociative attachment, with the electron on what is lost, in eV", "methods_and_checks": ["A threshold is the least energy that an electron has to bring for the parts at rest, with no barrier or resonance calculated, and a negative one means that the step gives out energy. Single points in PySCF, in a triple-zeta basis with diffuse functions (quadruple zeta for CCSD(T)), on ωB97X-D3(BJ) structures, with a shared spin–orbit shift and, unless the value is vertical, zero-point energy. A member may never have been made. Each ion has the lowest form that any start reached. Other isomers weren't searched for, and may lie lower. Thresholds of attachment aren't checked against measurements."], "members": [{"member": "e⁻ + BMe2(NMe2) → BMe2 + NMe2⁻", "ωB97M-V": 4.84, "PBE0-D3(BJ)": 4.68, "r²SCAN-D4": 4.47, "B2GP-PLYP-D3(BJ)": 4.76, "CCSD(T)": 4.82}, {"member": "e⁻ + BMe(NMe2)2 → BMe(NMe2) + NMe2⁻", "ωB97M-V": 4.24, "PBE0-D3(BJ)": 4.05, "r²SCAN-D4": 3.84, "B2GP-PLYP-D3(BJ)": 4.13, "CCSD(T)": 4.17}], "agreement": {"margin": 0.05, "all methods": {"on_each_member's_sign": {"agree": 2, "disagree": 0}, "on_each_pair's_order": {"agree": 1, "disagree": 0}}, "PBE0-D3(BJ) against ωB97M-V": {"on_each_member's_sign": {"agree": 2, "disagree": 0}, "on_each_pair's_order": {"agree": 1, "disagree": 0}, "mean_difference": -0.175, "mean_absolute_difference_as_percent_of_the_mean_size": 3.9, "mean_absolute_difference_in_changes_between_members_as_percent_of_their_mean_size": 5.0}, "r²SCAN-D4 against ωB97M-V": {"on_each_member's_sign": {"agree": 2, "disagree": 0}, "on_each_pair's_order": {"agree": 1, "disagree": 0}, "mean_difference": -0.385, "mean_absolute_difference_as_percent_of_the_mean_size": 8.5, "mean_absolute_difference_in_changes_between_members_as_percent_of_their_mean_size": 5.0}, "B2GP-PLYP-D3(BJ) against ωB97M-V": {"on_each_member's_sign": {"agree": 2, "disagree": 0}, "on_each_pair's_order": {"agree": 1, "disagree": 0}, "mean_difference": -0.095, "mean_absolute_difference_as_percent_of_the_mean_size": 2.1, "mean_absolute_difference_in_changes_between_members_as_percent_of_their_mean_size": 5.0}, "CCSD(T) against ωB97M-V": {"on_each_member's_sign": {"agree": 2, "disagree": 0}, "on_each_pair's_order": {"agree": 1, "disagree": 0}, "mean_difference": -0.045, "mean_absolute_difference_as_percent_of_the_mean_size": 1.0, "mean_absolute_difference_in_changes_between_members_as_percent_of_their_mean_size": 8.3}}}, {"quantity": "the threshold at 0 K of dissociative ionisation, in eV", "methods_and_checks": ["A threshold is the least energy that an electron has to bring for the parts at rest, with no barrier or resonance calculated, and a negative one means that the step gives out energy. Single points in PySCF, in a triple-zeta basis with diffuse functions (quadruple zeta for CCSD(T)), on ωB97X-D3(BJ) structures, with a shared spin–orbit shift and, unless the value is vertical, zero-point energy. A member may never have been made. Each ion has the lowest form that any start reached. Other isomers weren't searched for, and may lie lower. The check that follows covers only the members that are marked as within it. On 16 measured thresholds of dissociative ionisation (of halomethanes, three hydrides and three carbonyls), ωB97M-V is off by a mean of 0.25 eV (2.1%), which passes the limit of 3% that was set beforehand, as do its trends."], "members": [{"member": "e⁻ + BMe2(NMe2) → BMe2⁺ + NMe2 + 2 e⁻", "ωB97M-V": 11.18, "PBE0-D3(BJ)": 11.16, "r²SCAN-D4": 10.98, "B2GP-PLYP-D3(BJ)": 11.22, "CCSD(T)": 11.4}, {"member": "e⁻ + BMe(NMe2)2 → BMe(NMe2)⁺ + NMe2 + 2 e⁻", "ωB97M-V": 10.24, "PBE0-D3(BJ)": 10.19, "r²SCAN-D4": 10.04, "B2GP-PLYP-D3(BJ)": 10.2, "CCSD(T)": 10.38}], "agreement": {"margin": 0.05, "all methods": {"on_each_member's_sign": {"agree": 2, "disagree": 0}, "on_each_pair's_order": {"agree": 1, "disagree": 0}}, "PBE0-D3(BJ) against ωB97M-V": {"on_each_member's_sign": {"agree": 2, "disagree": 0}, "on_each_pair's_order": {"agree": 1, "disagree": 0}, "mean_difference": -0.035, "mean_absolute_difference_as_percent_of_the_mean_size": 0.3, "mean_absolute_difference_in_changes_between_members_as_percent_of_their_mean_size": 3.2}, "r²SCAN-D4 against ωB97M-V": {"on_each_member's_sign": {"agree": 2, "disagree": 0}, "on_each_pair's_order": {"agree": 1, "disagree": 0}, "mean_difference": -0.2, "mean_absolute_difference_as_percent_of_the_mean_size": 1.9, "mean_absolute_difference_in_changes_between_members_as_percent_of_their_mean_size": 0.0}, "B2GP-PLYP-D3(BJ) against ωB97M-V": {"on_each_member's_sign": {"agree": 2, "disagree": 0}, "on_each_pair's_order": {"agree": 1, "disagree": 0}, "mean_difference": 0.0, "mean_absolute_difference_as_percent_of_the_mean_size": 0.4, "mean_absolute_difference_in_changes_between_members_as_percent_of_their_mean_size": 8.5}, "CCSD(T) against ωB97M-V": {"on_each_member's_sign": {"agree": 2, "disagree": 0}, "on_each_pair's_order": {"agree": 1, "disagree": 0}, "mean_difference": 0.18, "mean_absolute_difference_as_percent_of_the_mean_size": 1.7, "mean_absolute_difference_in_changes_between_members_as_percent_of_their_mean_size": 8.5}}}, {"quantity": "the threshold at 0 K of dissociative attachment, with the electron on what remains, in eV", "methods_and_checks": ["A threshold is the least energy that an electron has to bring for the parts at rest, with no barrier or resonance calculated, and a negative one means that the step gives out energy. Single points in PySCF, in a triple-zeta basis with diffuse functions (quadruple zeta for CCSD(T)), on ωB97X-D3(BJ) structures, with a shared spin–orbit shift and, unless the value is vertical, zero-point energy. A member may never have been made. Each ion has the lowest form that any start reached. Other isomers weren't searched for, and may lie lower. Thresholds of attachment aren't checked against measurements."], "members": [{"member": "e⁻ + BMe2(NMe2) → BMe2⁻ + NMe2", "ωB97M-V": 5.25, "PBE0-D3(BJ)": 5.2, "r²SCAN-D4": 5.03, "B2GP-PLYP-D3(BJ)": 5.27, "CCSD(T)": 5.17}, {"member": "e⁻ + BMe(NMe2)2 → BMe(NMe2)⁻ + NMe2", "ωB97M-V": 4.78, "PBE0-D3(BJ)": 4.7, "r²SCAN-D4": 4.52, "B2GP-PLYP-D3(BJ)": 4.79, "CCSD(T)": 4.69}], "agreement": {"margin": 0.05, "all methods": {"on_each_member's_sign": {"agree": 2, "disagree": 0}, "on_each_pair's_order": {"agree": 1, "disagree": 0}}, "PBE0-D3(BJ) against ωB97M-V": {"on_each_member's_sign": {"agree": 2, "disagree": 0}, "on_each_pair's_order": {"agree": 1, "disagree": 0}, "mean_difference": -0.065, "mean_absolute_difference_as_percent_of_the_mean_size": 1.3, "mean_absolute_difference_in_changes_between_members_as_percent_of_their_mean_size": 6.4}, "r²SCAN-D4 against ωB97M-V": {"on_each_member's_sign": {"agree": 2, "disagree": 0}, "on_each_pair's_order": {"agree": 1, "disagree": 0}, "mean_difference": -0.24, "mean_absolute_difference_as_percent_of_the_mean_size": 4.8, "mean_absolute_difference_in_changes_between_members_as_percent_of_their_mean_size": 8.5}, "B2GP-PLYP-D3(BJ) against ωB97M-V": {"on_each_member's_sign": {"agree": 2, "disagree": 0}, "on_each_pair's_order": {"agree": 1, "disagree": 0}, "mean_difference": 0.015, "mean_absolute_difference_as_percent_of_the_mean_size": 0.3, "mean_absolute_difference_in_changes_between_members_as_percent_of_their_mean_size": 2.1}, "CCSD(T) against ωB97M-V": {"on_each_member's_sign": {"agree": 2, "disagree": 0}, "on_each_pair's_order": {"agree": 1, "disagree": 0}, "mean_difference": -0.085, "mean_absolute_difference_as_percent_of_the_mean_size": 1.7, "mean_absolute_difference_in_changes_between_members_as_percent_of_their_mean_size": 2.1}}}]}